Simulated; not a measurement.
{"series": "Ru(acac)2(CO)2* + O* → Ru(CH3C(O)CHC(CH2)O)(acac)(CO)2* + OH* (acac is acetylacetonate, C5H7O2) on Ru(0001)", "what_changes": "the layer that covers the face", "about": "These values are gathered from the members' own records, and the series may have further members that aren't given here. A pair of members is compared in the methods that have both. The methods disagree on it if two put it in opposite orders, each by more than any stated margin, and it's otherwise too close to tell if one is within that margin. Signs are counted likewise. A percentage is null where the mean size is within the margin. Agreement between methods doesn't show that they're right.", "quantities": [{"quantity": "the top above the reactants, in eV", "methods_and_checks": ["Plane-wave PAW DFT. rev-vdW-DF2 made the structures and vibrations, from starts that learned potentials proposed, and r²SCAN+rVV10, optB88-vdW and RPBE are single points on those structures. optB88-vdW is close kin to rev-vdW-DF2, so their agreement shows little. RPBE has no dispersion, so it binds large fragments too weakly, to the slab and to each other. A star marks what is adsorbed. Energies are electronic, with no zero-point energy unless they say so. PET-MAD ran with D3 dispersion. A covered cell keeps its whole layer, and no barrier to getting through that is counted. Against 15 barriers of small molecules on Ru, Rh, Ir and NiAl, derived from measurements (three are those of functionals that match molecular beams, one of them RPBE), the mean absolute error was 0.41 eV (46% of the mean size) in rev-vdW-DF2, 0.50 (55%) in r²SCAN+rVV10, 0.35 (39%) in optB88-vdW and 0.16 (18%) in RPBE. On average rev-vdW-DF2 put the 7 from the gas 0.56 eV (77%) too low, the 5 splittings on the surface 0.29 eV (31%) too low and the 3 recombinations 0.28 eV (22%) too high. In rev-vdW-DF2, 29 differences between them of over 0.2 eV (0.87 on average) were 58% off, and 86% had the right sign. So rev-vdW-DF2 missed our pass mark (0.2 eV and 25%, with differences under 50% off and 85% right in sign). RPBE met it. Trends between faces are barely tested. No measured case had a halogen, a precursor or a large ligand, or was on Mo or a silicide. That check is of clean faces. Among spectators only two values were checked, water's binding among O on Ru and CO's barrier to burning among O on Rh (with 0.44 of a layer, against the measured 0.5), and the mean absolute error was 0.18 eV (20% of the mean size) in rev-vdW-DF2, 0.33 (37%) in r²SCAN+rVV10, 0.18 (21%) in optB88-vdW and 0.27 (30%) in RPBE. These are too few for a pass."], "members": [{"member": "none", "rev-vdW-DF2": 1.19, "r²SCAN+rVV10": 1.36, "optB88-vdW": 1.12, "RPBE": 1.0}, {"member": "O*, 8 in the cell, or 5.0 a nm²", "rev-vdW-DF2": 1.0, "r²SCAN+rVV10": 1.11, "optB88-vdW": 0.94, "RPBE": 0.83}, {"member": "O*, 12 in the cell, or 7.5 a nm²", "rev-vdW-DF2": 1.05, "r²SCAN+rVV10": 1.0, "optB88-vdW": 1.08, "RPBE": 1.23}], "agreement": {"margin": 0.05, "all methods but RPBE": {"on_each_member's_sign": {"agree": 3, "disagree": 0}, "on_each_pair's_order": {"agree": 1, "disagree": 1, "too_close_to_tell": 1}}, "all methods": {"on_each_member's_sign": {"agree": 3, "disagree": 0}, "on_each_pair's_order": {"agree": 1, "disagree": 2}}, "r²SCAN+rVV10 against rev-vdW-DF2": {"on_each_member's_sign": {"agree": 3, "disagree": 0}, "on_each_pair's_order": {"agree": 2, "disagree": 0, "too_close_to_tell": 1}, "mean_difference": 0.0767, "mean_absolute_difference_as_percent_of_the_mean_size": 10.2, "mean_absolute_difference_in_changes_between_members_as_percent_of_their_mean_size": 115.8}, "optB88-vdW against rev-vdW-DF2": {"on_each_member's_sign": {"agree": 3, "disagree": 0}, "on_each_pair's_order": {"agree": 1, "disagree": 0, "too_close_to_tell": 2}, "mean_difference": -0.0333, "mean_absolute_difference_as_percent_of_the_mean_size": 4.9, "mean_absolute_difference_in_changes_between_members_as_percent_of_their_mean_size": 52.6}, "RPBE against rev-vdW-DF2": {"on_each_member's_sign": {"agree": 3, "disagree": 0}, "on_each_pair's_order": {"agree": 1, "disagree": 1, "too_close_to_tell": 1}, "mean_difference": -0.06, "mean_absolute_difference_as_percent_of_the_mean_size": 16.7, "mean_absolute_difference_in_changes_between_members_as_percent_of_their_mean_size": 194.7}}}]}